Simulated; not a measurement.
{"series": "Sr through sheets with O in place of one chalcogen of the upper face", "what_changes": "the sheet", "about": "These values are gathered from the members' own records, and the series may have further members that aren't given here. A pair of members is compared in the methods that have both. The methods disagree on it if two put it in opposite orders, each by more than any stated margin, and it's otherwise too close to tell if one is within that margin. Signs are counted likewise. A percentage is null where the mean size is within the margin. Agreement between methods doesn't show that they're right.", "quantities": [{"quantity": "the barrier for one neutral atom to pass through, from where it lands on the upper face (0 where it falls into the opening; a low one can hide a deep trap, as it leaves out the energy to get away), in eV", "methods_and_checks": ["Plane-wave PAW DFT in our DFT code, on a neutral, free-standing sheet. r²SCAN+rVV10 (in TaS₂ and NbS₂, rev-vdW-DF2) relaxed the minima and paths, which the learned potential PET-MAD-S 1.6 proposed, and the other functionals are single points at its structures. The barriers are unchecked, as we found no measured one for a metal's passage through a known opening. Against related measurements, mostly on supported sheets or bulk crystals, r²SCAN+rVV10 missed two of our marks. Taking a top under the free atom's energy plus 0.3 eV as passable, it gave 4 of 5 reported outcomes (3 of them inferred with DFT's help), but not the only one that was blocked, Au at bilayer silica. For K on graphene it gave a binding 46% (0.46 eV) stronger, and a height just over 7% lower, than those on graphite, against marks of 25% and 7%. It met our marks on 6 bond lengths in graphene's holes (1.2% off on average; 4 are EXAFS fits of N-doped carbon powders) and on adatoms' sites and magnetism (5 of 6 right, but not Co's site). The search can miss a lower path or minimum. A second one, with other random starts and twice the effort, moved 5 of 58 random cases' barriers by over 0.1 eV: one down by 0.4 eV (53%), and four up by 8 to 14%. Another learned potential led DFT to a barrier over 0.1 eV lower in 2 of 27 (by 4 to 5%), and to such a deeper minimum in 1 of 28 (by 7% of its binding). Cells about twice as large moved 10 barriers by 0.05 eV on average (1.5% of their mean, but 45% of the smallest), and their binding energies by up to 7%, though the cases that depend most on the k-mesh weren't among them. In 4 cases VASP, on the same structures, differed by up to 0.02 eV in the barrier (at most 8%) and up to 0.13 eV in the binding energy (29% of that one)."], "members": [{"member": "monolayer 1H-MoSe₂", "note": "In r²SCAN+rVV10 the cell's moment is 2 μB at the upper landing and 0 at the top, so the barrier assumes that the spin changes freely on the way.", "r²SCAN+rVV10": 5.52, "HSE06+rVV10": 4.91, "rev-vdW-DF2": 5.15, "RPBE": 5.32}, {"member": "monolayer 1H-MoS₂", "note": "In r²SCAN+rVV10 the cell's moment is 2 μB at the upper landing and 0 at the top, so the barrier assumes that the spin changes freely on the way. The finer k-mesh moved r²SCAN+rVV10's binding energy from 3.05 to 2.78 eV, so it probably depends on the cell's size too. On that mesh the guest leaves a band partly filled, which at this coverage costs an energy that a lone atom wouldn't pay.", "r²SCAN+rVV10": 8.17, "HSE06+rVV10": 7.56, "rev-vdW-DF2": 7.72, "RPBE": 8.04}, {"member": "monolayer 1H-MoTe₂", "r²SCAN+rVV10": 3.72, "HSE06+rVV10": 3.91, "rev-vdW-DF2": 3.53, "RPBE": 2.81}, {"member": "monolayer 1H-TaS₂", "rev-vdW-DF2": 4.21, "r²SCAN+rVV10": 4.35, "RPBE": 3.59}, {"member": "monolayer 1H-WS₂", "note": "In r²SCAN+rVV10 the cell's moment is 2 μB at the upper landing and 0 at the top, so the barrier assumes that the spin changes freely on the way.", "r²SCAN+rVV10": 8.84, "HSE06+rVV10": 9.07, "rev-vdW-DF2": 8.58, "RPBE": 8.45}], "agreement": {"margin": 0.1, "all methods": {"on_each_member's_sign": {"agree": 5, "disagree": 0}, "on_each_pair's_order": {"agree": 10, "disagree": 0}}, "rev-vdW-DF2 against r²SCAN+rVV10": {"on_each_member's_sign": {"agree": 5, "disagree": 0}, "on_each_pair's_order": {"agree": 10, "disagree": 0}, "mean_difference": -0.282, "mean_absolute_difference_as_percent_of_the_mean_size": 4.6, "mean_absolute_difference_in_changes_between_members_as_percent_of_their_mean_size": 5.7}, "RPBE against r²SCAN+rVV10": {"on_each_member's_sign": {"agree": 5, "disagree": 0}, "on_each_pair's_order": {"agree": 10, "disagree": 0}, "mean_difference": -0.478, "mean_absolute_difference_as_percent_of_the_mean_size": 7.8, "mean_absolute_difference_in_changes_between_members_as_percent_of_their_mean_size": 15.1}, "HSE06+rVV10 against r²SCAN+rVV10": {"on_each_member's_sign": {"agree": 4, "disagree": 0}, "on_each_pair's_order": {"agree": 6, "disagree": 0}, "mean_difference": -0.2, "mean_absolute_difference_as_percent_of_the_mean_size": 6.2, "mean_absolute_difference_in_changes_between_members_as_percent_of_their_mean_size": 18.4}}}, {"quantity": "the atom's binding energy in the deepest minimum that was found at the opening with the sheet's atoms in their places, from the free atom (positive where it binds), in eV", "methods_and_checks": ["Plane-wave PAW DFT in our DFT code, on a neutral, free-standing sheet. r²SCAN+rVV10 (in TaS₂ and NbS₂, rev-vdW-DF2) relaxed the minima and paths, which the learned potential PET-MAD-S 1.6 proposed, and the other functionals are single points at its structures. The barriers are unchecked, as we found no measured one for a metal's passage through a known opening. Against related measurements, mostly on supported sheets or bulk crystals, r²SCAN+rVV10 missed two of our marks. Taking a top under the free atom's energy plus 0.3 eV as passable, it gave 4 of 5 reported outcomes (3 of them inferred with DFT's help), but not the only one that was blocked, Au at bilayer silica. For K on graphene it gave a binding 46% (0.46 eV) stronger, and a height just over 7% lower, than those on graphite, against marks of 25% and 7%. It met our marks on 6 bond lengths in graphene's holes (1.2% off on average; 4 are EXAFS fits of N-doped carbon powders) and on adatoms' sites and magnetism (5 of 6 right, but not Co's site). The search can miss a lower path or minimum. A second one, with other random starts and twice the effort, moved 5 of 58 random cases' barriers by over 0.1 eV: one down by 0.4 eV (53%), and four up by 8 to 14%. Another learned potential led DFT to a barrier over 0.1 eV lower in 2 of 27 (by 4 to 5%), and to such a deeper minimum in 1 of 28 (by 7% of its binding). Cells about twice as large moved 10 barriers by 0.05 eV on average (1.5% of their mean, but 45% of the smallest), and their binding energies by up to 7%, though the cases that depend most on the k-mesh weren't among them. In 4 cases VASP, on the same structures, differed by up to 0.02 eV in the barrier (at most 8%) and up to 0.13 eV in the binding energy (29% of that one)."], "members": [{"member": "monolayer 1H-MoSe₂", "r²SCAN+rVV10": 2.66, "HSE06+rVV10": 2.55, "rev-vdW-DF2": 1.95, "RPBE": 1.18}, {"member": "monolayer 1H-MoS₂", "note": "The finer k-mesh moved r²SCAN+rVV10's binding energy from 3.05 to 2.78 eV, so it probably depends on the cell's size too. On that mesh the guest leaves a band partly filled, which at this coverage costs an energy that a lone atom wouldn't pay.", "r²SCAN+rVV10": 2.78, "HSE06+rVV10": 2.65, "rev-vdW-DF2": 2.07, "RPBE": 1.33}, {"member": "monolayer 1H-MoTe₂", "r²SCAN+rVV10": 3.15, "HSE06+rVV10": 3.35, "rev-vdW-DF2": 2.39, "RPBE": 1.69}, {"member": "monolayer 1H-TaS₂", "rev-vdW-DF2": 5.31, "r²SCAN+rVV10": 5.79, "RPBE": 4.65}, {"member": "monolayer 1H-WS₂", "r²SCAN+rVV10": 2.04, "HSE06+rVV10": 1.78, "rev-vdW-DF2": 1.6, "RPBE": 0.84}], "agreement": {"margin": 0.1, "all methods": {"on_each_member's_sign": {"agree": 5, "disagree": 0}, "on_each_pair's_order": {"agree": 9, "disagree": 0, "too_close_to_tell": 1}}, "rev-vdW-DF2 against r²SCAN+rVV10": {"on_each_member's_sign": {"agree": 5, "disagree": 0}, "on_each_pair's_order": {"agree": 10, "disagree": 0}, "mean_difference": -0.62, "mean_absolute_difference_as_percent_of_the_mean_size": 18.9, "mean_absolute_difference_in_changes_between_members_as_percent_of_their_mean_size": 10.9}, "RPBE against r²SCAN+rVV10": {"on_each_member's_sign": {"agree": 5, "disagree": 0}, "on_each_pair's_order": {"agree": 10, "disagree": 0}, "mean_difference": -1.35, "mean_absolute_difference_as_percent_of_the_mean_size": 41.0, "mean_absolute_difference_in_changes_between_members_as_percent_of_their_mean_size": 11.8}, "HSE06+rVV10 against r²SCAN+rVV10": {"on_each_member's_sign": {"agree": 4, "disagree": 0}, "on_each_pair's_order": {"agree": 5, "disagree": 0, "too_close_to_tell": 1}, "mean_difference": -0.075, "mean_absolute_difference_as_percent_of_the_mean_size": 6.6, "mean_absolute_difference_in_changes_between_members_as_percent_of_their_mean_size": 40.6}}}]}